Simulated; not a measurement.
{"formula": "CdSnBr4", "space_group": "C2/m", "property": "one free layer's structure and bands, and the energy to peel it off the crystal", "method": {"name": "r²SCAN+rVV10, with HSE06 for the gap that is marked so", "program": "dft", "known_error": "In our tests its exfoliation energies lay within the wide scatter of measurements for three crystals and 35% under the one measurement for a fourth, the gaps of 11 monolayers were on average a fifth narrower than tunnelling spectra give on a substrate (which itself narrows them), and the ionisation energies of three dichalcogenides were within 0.15 eV of the usual values on a substrate, so that with the narrow gaps their affinities came out 0.4 to 0.6 eV too large, while wide-gap BN's ionisation energy was 1.5 eV too small. Those tests were all without HSE06."}, "notes": ["Here k is in the reciprocal vectors of the layer's cell.", "The layer's other figures leave out spin–orbit coupling.", "The shortest contact between the crystal's layers is Br–Br.", "The layer was relaxed with about 14 Å of vacuum between its images, keeping its symmetry, and wasn't tested for distortions or unstable vibrations. Its cell is converged to about 0.3% by its stress, with any steps made between relaxations in fixed cells.", "The space group and the ground state are the bulk crystal's, as are the sizes of the errors in the later notes, though their warnings about the method hold for the layer too.", "The remaining notes are on the crystal's structure and ground state.", "The gap of a halide in r²SCAN+rVV10 is typically 25 to 35% too narrow, by our tests."], "caution": "Some of these results are doubtful; see the notes after them.", "values": {"exfoliation_energy_meV_per_Å2": 11.4, "exfoliation_energy_meV_per_atom": 57, "exfoliation_energy_from_a_better_stacking_meV_per_Å2": 11.9, "layer_band_gap_eV": 2.87, "layer_gap_is_direct": false, "layer_least_direct_gap_eV": 3.31, "layer_valence_top_at": "a point near k = (0.1, 0.5)", "layer_conduction_bottom_at": "Γ", "layer_band_gap_hse06_eV": 3.37, "layer_band_gap_with_spin_orbit_eV": 2.85, "layer_ionisation_energy_eV": 6.41, "layer_electron_affinity_eV": 3.54, "layer_magnetic_order": "none", "layer_thickness_between_outermost_nuclei_Å": 3.31, "layer_strain_when_freed_percent": {"least": -0.3, "greatest": -0.1}, "layer_spacing_in_the_crystal_Å": 6.29, "shortest_contact_between_layers_Å": 3.79}, "structure": {"free_layer": {"layer_group_in_its_standard_setting": "p2/m11", "cell": {"a": 4.094, "b": 7.274, "gamma": 90.0}, "columns": ["element", "x", "y", "height_Å"], "atoms": [["Cd", 0.0, 0.0, 0.0], ["Sn", 0.5, 0.5, 0.0], ["Br", 0.0, 0.3088, -1.655], ["Br", 0.5, 0.849, -1.574], ["Br", 0.5, 0.151, 1.574], ["Br", 0.0, 0.6912, 1.655]], "relaxed_in": "r²SCAN+rVV10"}, "bulk_crystal": {"cell": {"a": 14.435, "b": 4.108, "c": 7.283, "beta": 119.31}, "sites": [["Cd", "2a", 0, 0, 0], ["Sn", "2d", 0, 0.5, 0.5], ["Br", "4i", 0.1295, 0, 0.8174], ["Br", "4i", 0.3745, 0, 0.7269]], "relaxed_in": "r²SCAN+rVV10", "starting_structure": "a calculated one, made by putting other elements into a structure from the Materials Project or the Crystallography Open Database and relaxing it with the learned potential PET-OMat"}}, "ground_state": {"method": "r²SCAN+rVV10", "program": "dft", "energy_above_hull_meV_per_atom": 39, "magnetic_order": "none"}, "notes_on_the_results": {"notes": ["By an estimate from runs of rigid layers, the crystal would gain 0.5 meV/Å² by sliding its layers to another stacking.", "Where the edges lie is less sure than the gap, since other valleys may come close.", "In HSE06, by the DFT code, at the same positions and without spin–orbit coupling, the layer's gap is 3.37 eV, indirect by 0.49 eV. The crystal's gap in HSE06 is 2.96 eV.", "In the DFT code's r²SCAN+rVV10, the layer's gap is 2.85 eV with spin–orbit coupling and 2.87 eV without."]}, "run_times": {"this_property": ["r²SCAN+rVV10 single point, 11 runs (6 atoms): from 9 s to 28 s (both of those: 120 k-points) on 4 vCPUs, summing to 2.7 min.", "r²SCAN+rVV10 relaxation in a fixed cell, 4 runs (6 atoms, 24 k-points, cell with vacuum, 4 steps): 22 to 45 s each on 4 vCPUs, summing to 2.0 min.", "r²SCAN+rVV10 single point with band energies, 4 runs (6 atoms, cell with vacuum): from 7 s (18 k-points, bands at 58 k-points) to 11 s (18 k-points, bands at 51 k-points) on 16 vCPUs (AMD EPYC), summing to 35 s.", "r²SCAN+rVV10 single point with band energies, 2 runs (6 atoms, bands at 31 k-points, cell with vacuum): 15 s (24 k-points) and 16 s (18 k-points) on 4 vCPUs (AMD EPYC).", "HSE06 single point with band energies, 2 runs (6 atoms): 14 s (18 k-points, bands at 6 k-points, cell with vacuum) and 14 s (48 k-points, bands at 5 k-points) on 16 vCPUs (AMD EPYC).", "r²SCAN+rVV10+SOC single point with band energies (6 atoms, 12 k-points, bands at 14 k-points, cell with vacuum): 10 s on 16 vCPUs (AMD EPYC).", "Together these used 40 vCPU-minutes."]}}